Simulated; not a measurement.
{"formula": "Mn2CrSi", "space_group": "Fm-3m", "property": "plasma frequency and Fermi velocity", "method": {"name": "r²SCAN", "program": "The DFT code and BoltzTraP2 26.3.1", "known_error": "In our tests on 28 metals, its plasma frequencies missed the measured ones by 13% in the median and were mostly too high, most of all in the magnets Fe and FeSn, at 1.7 and 2.6 times the measured."}, "notes": ["BoltzTraP2 interpolated the bands from 145 irreducible k-points. The sums over the Fermi surface are at 300 K, without spin–orbit coupling. The plasma frequency is Drude's, unscreened. All electrons are taken to have one mean free path λ, which isn't calculated. Correlations that make electrons heavier are left out.", "These are the figures of the magnetic order that is given, and can change much with that order.", "The remaining notes are on the crystal's structure and ground state.", "r²SCAN puts the magnetic metals Cr, Fe and Co too low in energy beside many of their compounds, so one that has been made can seem unstable, most of all where that element is among its competing phases.", "r²SCAN can give a metal moments that are too large, or that the real one lacks, and can choose the wrong order.", "r²SCAN's large moments on Mn made several metals' volumes over 5% too large in our tests."], "values": {"plasma_frequency_eV": 3.88, "rms_fermi_velocity_1e5_m_per_s": 2.83, "resistivity_times_mean_free_path_1e-16_ohm_m2": 11.3, "spin_polarisation_of_current_percent": 0}, "structure": {"cell": {"a": 6.005}, "sites": [["Mn", "8c", 0.25, 0.25, 0.25], ["Cr", "4a", 0, 0, 0], ["Si", "4b", 0.5, 0.5, 0.5]], "relaxed_in": "r²SCAN", "starting_structure": "a calculated one from the Alexandria database"}, "ground_state": {"method": "r²SCAN", "program": "dft", "energy_above_hull_meV_per_atom": 142, "magnetic_order": "ferrimagnetic"}, "notes_on_the_results": {"notes": ["The mean plasma frequency is 2.75 eV for the majority spin and 2.74 eV for the minority spin, which add in squares. In these sums the two spins have 0.19 and 0.79 states per eV and atom, with root-mean-square velocities of 4.58 and 2.22 × 10⁵ m/s. With one relaxation time, the current's spin polarisation is 0%."]}, "run_times": {"this_property": ["r²SCAN single point with band energies, 3 runs (4 atoms, 16×16×16 k-mesh, spin-polarised): from 12 s (bands at 56 k-points) to 16 s (bands at 320 k-points) on 4 vCPUs (AMD EPYC), summing to 40 s.", "BoltzTraP2, band interpolation and Boltzmann transport, 2 runs (4 atoms, 7 bands): 10 s (145 irreducible k-points) and 11 s (56 irreducible k-points) on 4 vCPUs (Intel Xeon).", "Together these used 4.1 vCPU-minutes."]}}